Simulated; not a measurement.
{"formula": "SnSb2O6", "space_group": "P-31m", "property": "infrared spectrum", "method": {"name": "r²SCAN, from the harmonic vibrations at Γ and the Born charges", "program": "dft", "known_error": "In our tests of r²SCAN on 200 measured infrared and Raman lines of 41 crystals, half of the frequencies were within 1.6% and nine in ten within 7%, soft ones worst, but no intensity was compared with a measurement."}, "notes": ["By symmetry, the optical modes are 2A1g + 4Eg, seen in Raman spectra alone; 3A2u + 4Eu, seen in infrared spectra alone; and A1u + 2A2g, seen in neither.", "Only a few kinds of bond are examined in naming a mode's motion, so it may also stretch others.", "The lines are at their harmonic, transverse frequencies. Stability away from Γ wasn't calculated. Intensities are areas, averaged over directions and for a mole of the formula as it's written. A relative one has the largest as 100, and is null where symmetry forbids the line. Brackets give the direction of the field that is absorbed. Only the main shares of the kinetic energy are given.", "The values leave out spin–orbit coupling.", "The remaining notes are on the crystal's structure and ground state.", "The gap in r²SCAN is typically 20 to 30% too narrow, by our tests."], "caution": "Some of these results are doubtful; see the notes after them.", "structure": {"cell": {"a": 5.313, "c": 5.267}, "sites": [["Sn", "1a", 0, 0, 0], ["Sb", "2d", "1/3", "2/3", 0.5], ["O", "6k", 0.3753, 0, 0.2914]], "relaxed_in": "r²SCAN", "starting_structure": "a calculated one from the Alexandria database"}, "values": {"infrared_active_lines": 7, "strongest_line_cm-1": 533, "its_intensity_km_per_mol": 2032, "total_intensity_km_per_mol": 7379, "highest_polar_longitudinal_frequency_cm-1": 664, "lines": [{"frequency_cm-1": 62, "symmetry": "Eu (⊥ c)", "relative_intensity": 20, "raman_active": false, "kinetic_energy": "Sn 73%, Sb 17%"}, {"frequency_cm-1": 68, "symmetry": "A2u (∥ c)", "relative_intensity": 23, "raman_active": false, "kinetic_energy": "Sn 72%"}, {"frequency_cm-1": 141, "symmetry": "A2g", "relative_intensity": null, "raman_active": false, "kinetic_energy": "Sb 95%"}, {"frequency_cm-1": 212, "symmetry": "A2u (∥ c)", "relative_intensity": 3, "raman_active": false, "kinetic_energy": "O 99%"}, {"frequency_cm-1": 212, "symmetry": "Eg", "relative_intensity": null, "raman_active": true, "kinetic_energy": "O 95%"}, {"frequency_cm-1": 296, "symmetry": "A1g", "relative_intensity": null, "raman_active": true, "kinetic_energy": "O 100%"}, {"frequency_cm-1": 297, "symmetry": "Eu (⊥ c)", "relative_intensity": 46, "raman_active": false, "kinetic_energy": "O 87%"}, {"frequency_cm-1": 310, "symmetry": "Eg", "relative_intensity": null, "raman_active": true, "kinetic_energy": "Sb 90%"}, {"frequency_cm-1": 436, "symmetry": "Eu (⊥ c)", "relative_intensity": 89, "raman_active": false, "kinetic_energy": "O 91%", "motion": "stretches Sb–O"}, {"frequency_cm-1": 497, "symmetry": "Eg", "relative_intensity": null, "raman_active": true, "kinetic_energy": "O 100%", "motion": "stretches Sb–O"}, {"frequency_cm-1": 508, "symmetry": "A2u (∥ c)", "relative_intensity": 82, "raman_active": false, "kinetic_energy": "O 66%, Sb 33%", "motion": "stretches Sb–O"}, {"frequency_cm-1": 533, "symmetry": "Eu (⊥ c)", "relative_intensity": 100, "raman_active": false, "kinetic_energy": "O 90%", "motion": "stretches Sb–O"}, {"frequency_cm-1": 589, "symmetry": "A2g", "relative_intensity": null, "raman_active": false, "kinetic_energy": "O 95%", "motion": "stretches Sb–O"}, {"frequency_cm-1": 628, "symmetry": "A1g", "relative_intensity": null, "raman_active": true, "kinetic_energy": "O 100%", "motion": "stretches Sb–O"}, {"frequency_cm-1": 635, "symmetry": "Eg", "relative_intensity": null, "raman_active": true, "kinetic_energy": "O 96%", "motion": "stretches Sb–O"}, {"frequency_cm-1": 652, "symmetry": "A1u", "relative_intensity": null, "raman_active": false, "kinetic_energy": "O 100%", "motion": "stretches Sb–O"}]}, "ground_state": {"method": "r²SCAN", "program": "dft", "energy_above_hull_meV_per_atom": 161, "magnetic_order": "none"}, "notes_on_the_results": {"notes": ["The second strongest line, at 436 cm⁻¹, is 89% as strong as the strongest, so a small error could make them change places.", "The Born charges, as means over directions and each element's atoms, are 3.85 for Sn, 4.63 for Sb and −2.19 for O. A line's dipole needn't follow from the mean Born charges, since their principal values run from −3.09 to −1.13 for O."]}, "run_times": {"this_property": ["r²SCAN DFPT Γ-point phonons, permittivity and Born charges with their ground state (9 atoms, 5×5×5 k-mesh, further k-points of its own for the field's response): 29 s on 16 vCPUs (Intel Xeon).", "r²SCAN DFPT Γ-point phonons with their ground state (9 atoms, 8×8×8 k-mesh): 48 s on 16 vCPUs (Intel Xeon).", "Together these used 21 vCPU-minutes."]}}